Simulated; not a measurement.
{"formula": "Mg2Fe3As", "space_group": "R-3m", "property": "electric field gradients and quadrupole couplings", "method": {"name": "r²SCAN", "program": "dft", "known_error": "In our tests on 74 crystals, none a known magnet or with a U, 83 quadrupole couplings lay typically 10% from the measured ones, but small ones can be far off, and in four salts with nearly degenerate d orbitals Fe's Mössbauer splittings were mostly 1.6 to 3 times too large."}, "notes": ["The gradients are for atoms at rest. Vzz is the tensor's principal value of largest size. A coupling is the size of eQVzz/h, for the isotope's tabulated quadrupole moment Q (Stone, IAEA, INDC(NDS)-0833, 2021).", "The gradients are those of the magnetic state, whose order, uneven filling of the orbitals or slight distortion can give a site a gradient or an asymmetry that the structure's symmetry forbids. Where it makes a site's atoms differ, the largest is given. An NQR line leaves out the hyperfine field of that order, which would split it.", "The remaining notes are on the crystal's structure and ground state.", "r²SCAN puts the magnetic metals Cr, Fe and Co too low in energy beside many of their compounds, so one that has been made can seem unstable, most of all where that element is among its competing phases.", "r²SCAN can give a metal moments that are too large, or that the real one lacks, and can choose the wrong order."], "caution": "Some of these results are doubtful; see the notes after them.", "structure": {"cell": {"a": 5.059, "c": 11.805}, "sites": [["Mg", "6c", 0, 0, 0.3771], ["Fe", "9d", 0.5, 0, 0.5], ["As", "3a", 0, 0, 0]], "relaxed_in": "r²SCAN", "starting_structure": "a calculated one from the Alexandria database"}, "values": {"sites": {"Mg": {"Vzz_1e21_V_per_m2": -1.22, "asymmetry": 0.0, "isotope": "25Mg", "quadrupole_coupling_size_MHz": 5.86, "highest_NQR_line_MHz": 1.76}, "Fe": {"Vzz_1e21_V_per_m2": -6.01, "asymmetry": 0.66}, "As": {"Vzz_1e21_V_per_m2": -7.18, "asymmetry": 0.0, "Vzz_axis": "along c", "isotope": "75As", "quadrupole_coupling_size_MHz": 54.0, "highest_NQR_line_MHz": 27.0}}}, "ground_state": {"method": "r²SCAN", "program": "dft", "energy_above_hull_meV_per_atom": 272, "magnetic_order": "antiferromagnetic"}, "notes_on_the_results": {"notes": ["By Löwdin's projections, As's p orbital along the axis of Vzz holds 1.36 electrons, and the two across it 1.41 each on average. These counts move charge from anions to cations, so they compare only between sites with like neighbours, and to about 0.03 electron. In our tests an imbalance of under 0.2 electron followed the gradient poorly.", "At Mg and Fe, a coarser mesh of k-points may change the gradient by up to a quarter, or by 0.04 × 10²¹ V/m² where it is small."]}, "run_times": {"this_property": ["r²SCAN single point with electric field gradients, 2 runs (12 atoms, spin-polarised): 19 s (500 k-points) and 32 s (1,323 k-points) on 16 vCPUs (Intel Xeon).", "r²SCAN single point (12 atoms, 500 k-points, spin-polarised): 21 s on 16 vCPUs (Intel Xeon).", "Together these used 19 vCPU-minutes."]}}